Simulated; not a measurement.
{"property": "migration barrier of a dopant or an impurity", "host": "ZrN", "host_structure": "rock-salt", "guest": "Zn", "defect": "Zn on a site of Zr, paired with a vacancy of Zr", "definition": "The highest point of the lowest path that was found on which the guest can travel without end in at least one direction, counted from the defect's lowest form (a form is a relaxed local minimum). As for diffusion in equilibrium, the path needn't pass through that form, though a guest that starts there has to get out of it first. Only paths on which the vacancy stays within 4.6 Å of the guest's site count, so the path has any way that the vacancy needs round the guest as well as their exchange. At most one host atom may be on a site of another element, and it has to stay near the guest. It leaves out the energy to form the vacancy.", "method": "Plane-wave PAW DFT in our DFT code, on the host's r²SCAN lattice, with the supercell fixed and all atoms free. Forms were relaxed from many starts and joined by climbing-image elastic bands, in r²SCAN at 420 eV, in 128 sites with 2×2×2 k-points. In all it took 11 relaxations and 11 bands in r²SCAN. r²SCAN's barrier is from single points on the deciding structures, at 520 eV with 4×4×4 k-points. It has no spin polarisation. There is no zero-point, thermal, spin–orbit or added dispersion term.", "known_errors": "r²SCAN missed 10 measured activation energies of solutes in Cu and Al by 0.23 eV on average (at worst 0.56 too low). No other host was checked. The search can miss a lower form or path. A second one, with other random starts and twice the effort, moved 3 of 97 barriers by over 0.1 eV. VASP, on the same structures, came within 0.02 eV of 18 r²SCAN barriers of closed-shell defects in hosts with a gap, on average, and 0.11 at worst.", "doubts": ["Some of these results are doubtful; see the notes after them."], "migration_barrier_eV": {"r2SCAN": 3.58}, "r2SCAN_barrier_is_for_travel": "in all three dimensions", "highest_hop_in_which_the_guest_moves": {"top_over_the_lowest_form_eV": {"r2SCAN": 0.52}, "top_over_its_own_lower_end_in_r2SCAN_as_relaxed_eV": 0.27}, "directions": {"about": "These are r²SCAN's as relaxed, and those by extent count from form A. Directions and planes are in the conventional cell, and stand for their equivalents, which together may span more dimensions than one path does. All but the lowest had a lighter search, and so are upper bounds.", "r2SCAN_barriers_by_extent_of_travel_eV": {"in all three dimensions": 3.63}}, "path": {"about": "Structures and energies here are r²SCAN's as relaxed, before the final single points, and energies count from form A. A letter stands for all of a form's copies by symmetry, and a hop may be taken either way. Up to five of the lowest forms are listed, with those on the path. Other atoms than those named may lie well off their sites.", "forms": {"A": {"r2SCAN_energy_eV": 0.0, "is": "Zn on a site of Zr, with a site of Zr empty 4.6 Å from its own. Nearest to the guest are 6 N at 2.12 to 2.31 Å."}, "B": {"r2SCAN_energy_eV": 0.26, "is": "Zn 0.5 Å from a site of Zr, with a site of Zr empty 3.2 Å from its own. Nearest to the guest are 2 N at 2.05 Å and 2 N at 2.31 Å."}}, "hops": [{"hop": 1, "between": ["B", "B"], "largest_moves": "Zr by 3.1 Å and Zn by 0.5 Å", "r2SCAN_energies_along_it_eV": [0.26, 0.39, 1.25, 2.87, 3.56, 3.63, 3.56, 2.85, 1.24, 0.39, 0.26], "is_the_highest": true}, {"hop": 2, "between": ["B", "B"], "largest_moves": "Zn by 2.3 Å", "r2SCAN_energies_along_it_eV": [0.26, 0.34, 0.49, 0.53, 0.49, 0.35, 0.27]}], "a_sequence_of_hops_that_repeats": [1, 2], "at_the_highest_saddle": "Nearest to the guest are 3 N at 2.00 to 2.11 Å and 2 N at 2.49 Å.", "r2SCAN_top_of_the_lowest_path_found_that_passes_through_A_as_relaxed_eV": 4.59}, "r2SCAN_as_relaxed_by_sites_in_the_supercell_eV": {"128": 3.63}, "structures": {"about": "The cells are the host's r²SCAN ones. The atoms are those within 4.5 Å of the guest, in Å from it, as r²SCAN relaxed them. The saddle needn't lie beside the lowest form.", "space_group": "Fm-3m (225)", "conventional_cell_ang": [[4.586, 0.0, 0.0], [0.0, 4.586, 0.0], [0.0, 0.0, 4.586]], "supercell_ang": [[0.0, 9.172, 9.172], [9.172, 0.0, 9.172], [9.172, 9.172, 0.0]], "lowest_form": ["Zn 0.00 0.00 0.00", "N 0.00 0.00 2.12", "N 0.00 0.00 -2.30", "N 0.00 -2.31 -0.04", "N -2.31 0.00 -0.04", "N 2.31 0.00 -0.04", "N 0.00 2.31 -0.04", "Zr 0.00 -2.23 2.28", "Zr -2.23 0.00 2.28", "Zr 2.23 0.00 2.28", "Zr 0.00 2.23 2.28", "Zr 2.27 -2.27 -0.04", "Zr -2.27 2.27 -0.04", "Zr -2.28 -2.28 -0.04", "Zr 2.28 2.28 -0.04", "Zr 0.00 -2.27 -2.31", "Zr 2.28 0.00 -2.31", "Zr -2.27 0.00 -2.31", "Zr 0.00 2.28 -2.31", "N -2.29 -2.29 2.25", "N 2.29 -2.29 2.25", "N -2.29 2.29 2.25", "N 2.29 2.29 2.26", "N -2.29 -2.29 -2.32", "N 2.29 -2.29 -2.33", "N -2.29 2.29 -2.33", "N 2.29 2.29 -2.33"], "highest_saddle": ["Zn 0.00 0.00 0.00", "N -1.98 0.22 0.22", "N 0.36 0.20 -2.06", "N 0.36 -2.06 0.21", "N 0.39 2.43 0.32", "N 0.39 0.32 2.44", "Zr 2.00 1.27 1.27", "N 2.87 0.01 0.01", "Zr -1.96 0.22 -2.11", "Zr -1.96 -2.11 0.23", "Zr 0.37 -2.09 -2.08", "Zr -1.94 2.52 0.23", "Zr -1.94 0.23 2.53", "Zr 0.42 2.49 -2.00", "Zr 0.42 -2.00 2.49", "Zr 2.66 0.24 -2.11", "Zr 2.66 -2.11 0.24", "N -1.94 -2.07 -2.07", "N -1.90 2.51 -2.05", "N -1.90 -2.06 2.51", "Zr 0.18 2.67 2.67", "N 2.66 -2.08 -2.07", "N -1.99 2.52 2.52", "N 2.66 2.50 -2.14", "N 2.66 -2.14 2.51", "Zr -4.25 0.22 0.22", "Zr 0.36 0.23 -4.39", "Zr 0.36 -4.39 0.23"]}, "notes_on_the_results": {"doubts": ["The lowest form has the vacancy as far from the guest as the definition allows, so they may repel, and be kept together only by the definition. r²SCAN's barrier counts from a separation of 4.6 Å, and leaves out any work to bring the vacancy there."]}, "warnings_in_any_run_including_those_set_aside": {"cutoff_below_recommended": "The cutoff of 420 eV is below the recommended 500 eV.", "neb_end_point": "The last end point has a residual force of 0.0684 eV/Å, so the barrier from this end point is underestimated."}, "run_times": ["a stretch of the search, which is many r²SCAN relaxations and elastic bands, in our DFT code, 3 runs (127 atoms): 1,231 to 6,361 s each on 16 vCPUs (AMD EPYC).", "r²SCAN single point, at the higher cutoff and on the finer mesh, in our DFT code, 4 runs (127 atoms): 345 to 429 s each on 16 vCPUs (AMD EPYC)."]}